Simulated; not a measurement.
{"material": "amorphous SiO₂/largely crystalline HfO₂ with an oxide layer of 75% Ra and 25% Y", "family": "dipole layers between amorphous silica and largely crystalline hafnia", "design": {"dopant": "Ra", "codopant": "Y", "share": 25}, "added_cations_1e14_per_cm2": {"Ra": 5.44, "Y": 1.81}, "method": "Learned potentials made this structure. NEP89 quenched the two films, and PET-MAD relaxed them, and then, with every mass set to 25 u, melted the middle of the stack at 5000 K, held it at 3200 K for 4.5 ps, cooled it to 1400 K in 9 ps and then to 100 K, and relaxed it. r²SCAN at 500 eV (PAW, Γ point, dipole correction) then relaxed it for up to 12 steps, towards 0.12 eV/Å. Atoms tagged 0 stayed where the potentials put them, and those tagged 2 moved as one body. The undoped stacks' and crystalline oxides' values were calculated beforehand in the DFT code, with the same PAW files. A threshold shift is the vacuum step of a blank, which is the same stack with a layer of HfO₂, less this stack's.", "check_against_measurements": "This method missed its check: for six elements, differences between mean shifts were 0.32 V off, where 0.25 was allowed and predicting no change gives 0.44. That supports a large change's direction, and not its size. The other quantities are unchecked. No measured shift was compared for Ra. Measured with Y alone, in other stacks: −0.14 V for 0.1 nm of its oxide, and −0.22 V for 0.7 nm (Zheng et al., IEEE Transactions on Electron Devices, 2022).", "limits": "There is no silicon channel, gate metal or fixed charge, and the layer was put at the interface by hand. The potentials have no explicit long-range electrostatics. PET-MAD's energies favour large dipoles more than r²SCAN's do, so it probably exaggerates differences between layers. The slab's free faces can set its gap. The melt's height is fixed by an assumed volume for each oxide, which the added thickness mostly repeats.", "note": "This is one small glass. Its step scatters from glass to glass by 0.6 to 1.2 V, depending on the layer, so only the mean of many is a prediction. A state's shares are as the DFT code divides it among the atoms, and another division would give other shares.", "zero_of_the_shifts": "The blank only adds HfO₂ to HfO₂, which should shift nothing, yet its vacuum step lies 0.26 ± 0.05 V from that of the stack with no layer, for an unknown cause. So the zero of these shifts is unsure by about that much, and those from the blank were mostly more negative than the measured ones.", "threshold_shift_of_all_cells_V": {"mean": -0.952, "standard_error": 0.089, "cells": 128, "mean_from_the_stack_with_no_layer": -0.687}, "r2SCAN": {"vacuum_step_hafnia_less_silica_eV": -0.719, "slab_gap_eV": 3.841, "highest_filled_state_shares": {"O": 0.96, "Si": 0.0, "Hf": 0.03, "Ra": 0.01, "Y": 0.0}, "lowest_empty_state_shares": {"O": 0.39, "Si": 0.0, "Hf": 0.61, "Ra": 0.0, "Y": 0.0}, "threshold_shift_V": -0.704, "largest_force_left_eV_per_angstrom": 0.115, "dopants": {"Ra": {"effective_coordination_number": 5.75, "oxygen_bond_angstrom": 2.777, "share_of_its_oxygens_on_Si": 0.43, "share_of_its_oxygens_on_Hf": 0.7}, "Y": {"effective_coordination_number": 4.73, "oxygen_bond_angstrom": 2.234, "share_of_its_oxygens_on_Si": 0.7, "share_of_its_oxygens_on_Hf": 0.5}}, "Si_O_Si_bridges": 40, "oxygens_on_one_Si": 16, "O_O_bonds": 0}, "structure_from_the_learned_potentials": {"cell_angstrom": [10.5, 10.5, 30.0], "elements": "O O Si O O O O O O Si Si O Si Si Si O O O Si O O O Si O O O Si Si O O Si O O O Si O Si O O Si O O O O O Si O Si O Si Si O O Si Si Si O O O O O Si O O O O Si Si O O O O Hf Hf O Hf O O Hf O Hf O O Hf Hf O Hf O Hf O O O O O O Hf O O O O O Hf O Hf O O Hf Hf O O Hf O O O O O O O O O Hf O O O O Hf O O Hf Hf Hf O O Hf O Hf Hf O O O O O Hf O Ra O O O Ra Ra Ra O Ra Y O O Ra O O Y O", "tags": "10000100011111010100010000011110100100011101110110011100100100010010101011121212111122212122221111112211112121212221212212112212111122222222112211111111111111111", "positions_angstrom": [[5.284, 4.315, 10.281], [2.27, 1.735, 8.506], [4.449, 5.534, 6.308], [8.019, 7.15, 5.316], [8.524, 3.012, 6.54], [10.473, 7.616, 10.506], [5.318, 6.712, 5.568], [0.569, 9.319, 8.756], [6.514, 10.289, 7.806], [1.989, 1.756, 10.113], [3.377, 7.171, 11.627], [5.564, 8.546, 9.579], [7.914, 2.076, 12.117], [4.834, 1.394, 11.597], [6.81, 8.898, 8.624], [7.796, 5.832, 18.867], [5.598, 1.404, 5.943], [8.328, 9.086, 9.319], [6.651, 0.181, 6.208], [6.735, 7.722, 7.514], [9.37, 0.597, 7.959], [0.502, 7.043, 14.774], [8.494, 4.187, 7.653], [1.124, 5.967, 8.431], [9.398, 8.479, 7.007], [2.342, 7.92, 7.285], [1.857, 1.486, 6.918], [9.994, 3.638, 10.236], [3.334, 2.002, 11.071], [2.964, 6.824, 13.164], [7.632, 6.341, 17.255], [7.057, 4.287, 8.353], [6.576, 4.992, 12.644], [2.818, 5.676, 6.214], [5.484, 4.293, 8.698], [8.068, 2.564, 13.647], [4.62, 2.615, 6.441], [8.17, 0.663, 5.771], [8.886, 5.684, 7.237], [4.298, 9.456, 10.012], [2.315, 6.459, 10.644], [4.86, 6.616, 11.365], [1.88, 10.378, 6.686], [3.496, 8.792, 11.298], [6.242, 2.155, 11.796], [0.812, 6.356, 10.017], [4.791, 5.529, 7.904], [2.833, 5.2, 13.53], [5.072, 0.283, 10.461], [1.972, 9.331, 7.92], [1.638, 6.504, 6.965], [0.882, 2.858, 10.435], [4.318, 0.728, 13.003], [5.287, 5.077, 11.734], [9.27, 1.555, 6.636], [6.573, 7.714, 5.894], [8.762, 3.176, 11.182], [0.367, 1.914, 6.359], [4.869, 4.063, 5.709], [3.355, 4.832, 15.022], [4.868, 2.918, 8.042], [9.285, 6.987, 6.354], [3.149, 9.836, 8.912], [3.963, 4.472, 12.543], [9.59, 3.572, 8.681], [6.321, 9.27, 5.421], [0.144, 8.505, 14.156], [9.541, 9.507, 8.263], [1.373, 0.437, 10.93], [3.066, 2.214, 6.121], [10.38, 5.154, 10.649], [0.346, 6.641, 5.963], [5.133, 3.579, 20.691], [8.323, 4.6, 20.507], [1.845, 2.948, 18.921], [3.152, 0.742, 23.147], [1.446, 1.504, 13.928], [8.402, 9.834, 22.668], [5.179, 9.702, 20.507], [6.651, 7.429, 24.681], [6.769, 1.39, 18.717], [0.639, 7.937, 19.001], [9.788, 6.051, 21.024], [3.186, 1.601, 18.224], [10.152, 5.99, 23.158], [3.148, 4.616, 24.632], [8.405, 3.325, 24.254], [0.065, 1.851, 20.75], [4.903, 8.577, 24.252], [0.042, 2.536, 16.664], [1.403, 7.106, 22.866], [4.901, 1.86, 22.861], [4.902, 7.108, 22.863], [3.15, 9.866, 24.615], [6.495, 0.655, 20.985], [0.425, 5.876, 19.363], [3.604, 10.27, 17.565], [4.886, 2.307, 19.025], [8.805, 7.463, 17.05], [9.938, 4.015, 19.375], [10.15, 7.428, 24.681], [3.152, 5.989, 23.158], [2.331, 8.056, 17.049], [1.521, 3.282, 20.92], [1.235, 0.369, 18.462], [1.982, 5.25, 20.221], [6.651, 5.992, 23.155], [2.319, 0.356, 12.747], [10.156, 2.175, 24.675], [9.313, 8.425, 13.239], [8.402, 8.58, 24.253], [6.579, 1.419, 16.725], [8.407, 4.584, 22.675], [1.406, 1.86, 22.856], [1.398, 9.831, 22.668], [3.31, 10.416, 20.255], [6.654, 9.872, 24.624], [4.131, 7.974, 19.434], [4.908, 9.832, 22.669], [10.157, 4.618, 24.632], [2.423, 9.172, 18.797], [3.152, 2.172, 24.681], [8.743, 0.986, 18.531], [3.297, 2.473, 16.497], [4.898, 4.582, 22.676], [4.902, 3.325, 24.256], [7.09, 3.084, 20.068], [6.653, 4.618, 24.626], [0.386, 7.615, 16.752], [5.82, 6.75, 19.58], [10.481, 1.994, 18.635], [3.345, 2.78, 21.204], [8.401, 7.109, 22.864], [10.154, 0.74, 23.148], [6.652, 2.178, 24.677], [1.402, 8.575, 24.253], [6.652, 0.743, 23.15], [3.155, 7.426, 24.684], [10.152, 9.87, 24.623], [8.404, 1.86, 22.862], [6.171, 9.996, 18.714], [0.698, 5.719, 17.345], [1.405, 3.324, 24.254], [1.402, 4.58, 22.673], [3.339, 5.617, 17.425], [0.032, 9.339, 15.546], [1.198, 9.233, 13.108], [6.503, 8.162, 20.753], [8.887, 9.157, 20.121], [9.117, 5.459, 13.368], [5.828, 3.439, 14.998], [8.538, 0.623, 11.817], [8.987, 0.935, 15.503], [9.925, 9.475, 11.42], [6.148, 7.084, 17.547], [1.367, 4.543, 13.489], [5.376, 9.405, 16.214], [4.662, 5.075, 19.575], [7.473, 5.262, 16.095], [1.62, 3.153, 15.294], [6.591, 5.509, 21.109]]}, "structure_after_r2SCAN": {"cell_angstrom": [10.5, 10.5, 30.0], "elements": "O O Si O O O O O O Si Si O Si Si Si O O O Si O O O Si O O O Si Si O O Si O O O Si O Si O O Si O O O O O Si O Si O Si Si O O Si Si Si O O O O O Si O O O O Si Si O O O O Hf Hf O Hf O O Hf O Hf O O Hf Hf O Hf O Hf O O O O O O Hf O O O O O Hf O Hf O O Hf Hf O O Hf O O O O O O O O O Hf O O O O Hf O O Hf Hf Hf O O Hf O Hf Hf O O O O O Hf O Ra O O O Ra Ra Ra O Ra Y O O Ra O O Y O", "tags": "10000100011111010100010000011110100100011101110110011100100100010010101011121212111122212122221111112211112121212221212212112212111122222222112211111111111111111", "positions_angstrom": [[5.294, 4.313, 10.268], [2.27, 1.735, 8.506], [4.449, 5.534, 6.308], [8.019, 7.15, 5.316], [8.524, 3.012, 6.54], [10.467, 7.637, 10.487], [5.318, 6.712, 5.568], [0.569, 9.319, 8.756], [6.514, 10.289, 7.806], [1.999, 1.764, 10.122], [3.384, 7.156, 11.592], [5.558, 8.544, 9.562], [7.953, 2.066, 12.061], [4.863, 1.4, 11.586], [6.81, 8.898, 8.624], [8.209, 5.692, 18.762], [5.598, 1.404, 5.943], [8.321, 9.08, 9.297], [6.651, 0.181, 6.208], [6.735, 7.722, 7.514], [9.37, 0.597, 7.959], [0.588, 7.007, 14.623], [8.494, 4.187, 7.653], [1.124, 5.967, 8.431], [9.398, 8.479, 7.007], [2.342, 7.92, 7.285], [1.857, 1.486, 6.918], [10.018, 3.66, 10.232], [3.357, 2.003, 11.054], [2.915, 6.767, 13.086], [8.082, 6.275, 17.19], [7.057, 4.287, 8.353], [6.56, 4.975, 12.641], [2.818, 5.676, 6.214], [5.484, 4.293, 8.698], [8.136, 2.51, 13.588], [4.62, 2.615, 6.441], [8.17, 0.663, 5.771], [8.886, 5.684, 7.237], [4.296, 9.452, 10.016], [2.342, 6.494, 10.557], [4.877, 6.61, 11.359], [1.88, 10.378, 6.686], [3.516, 8.78, 11.291], [6.282, 2.145, 11.743], [0.813, 6.38, 10.016], [4.791, 5.529, 7.904], [2.862, 5.156, 13.509], [5.071, 0.281, 10.451], [1.972, 9.331, 7.92], [1.638, 6.504, 6.965], [0.914, 2.894, 10.403], [4.359, 0.772, 13.004], [5.28, 5.062, 11.732], [9.27, 1.555, 6.636], [6.573, 7.714, 5.894], [8.785, 3.199, 11.158], [0.367, 1.914, 6.359], [4.869, 4.063, 5.709], [3.498, 4.88, 14.961], [4.868, 2.918, 8.042], [9.285, 6.987, 6.354], [3.149, 9.836, 8.912], [3.937, 4.44, 12.462], [9.59, 3.572, 8.681], [6.321, 9.27, 5.421], [0.255, 8.526, 14.164], [9.541, 9.507, 8.263], [1.373, 0.477, 10.953], [3.066, 2.214, 6.121], [10.406, 5.169, 10.647], [0.346, 6.641, 5.963], [5.513, 3.504, 20.637], [8.732, 4.609, 20.449], [2.224, 2.733, 18.958], [3.585, 0.846, 23.05], [1.519, 1.547, 14.04], [8.834, 9.938, 22.572], [5.627, 9.7, 20.4], [7.083, 7.533, 24.585], [7.185, 1.399, 18.67], [1.129, 7.822, 18.839], [10.213, 6.14, 20.897], [3.6, 1.477, 18.186], [10.584, 6.094, 23.062], [3.58, 4.72, 24.535], [8.838, 3.429, 24.158], [0.434, 1.649, 20.81], [5.336, 8.681, 24.156], [0.306, 2.484, 16.791], [1.836, 7.21, 22.769], [5.333, 1.965, 22.765], [5.335, 7.212, 22.767], [3.582, 9.97, 24.518], [6.869, 0.704, 20.902], [0.85, 5.797, 19.26], [3.924, 10.228, 17.251], [5.266, 2.298, 18.988], [9.262, 7.392, 17.135], [10.447, 3.888, 19.551], [10.583, 7.532, 24.584], [3.584, 6.093, 23.062], [2.762, 7.888, 16.849], [1.854, 3.226, 20.867], [1.615, 0.212, 18.394], [2.406, 5.173, 20.095], [7.084, 6.096, 23.059], [2.347, 0.454, 12.79], [10.588, 2.28, 24.578], [9.357, 8.61, 13.343], [8.834, 8.684, 24.156], [6.965, 1.488, 16.711], [8.839, 4.688, 22.579], [1.838, 1.964, 22.76], [1.83, 9.936, 22.571], [3.806, 10.443, 19.928], [7.087, 9.976, 24.528], [4.554, 7.925, 19.317], [5.34, 9.937, 22.572], [10.589, 4.722, 24.536], [2.898, 9.05, 18.541], [3.584, 2.276, 24.585], [9.111, 0.835, 18.537], [3.589, 2.568, 16.535], [5.33, 4.686, 22.579], [5.334, 3.429, 24.16], [7.496, 3.102, 20.025], [7.085, 4.723, 24.53], [0.803, 7.461, 16.632], [6.258, 6.732, 19.491], [10.867, 1.769, 18.668], [3.708, 2.772, 21.193], [8.833, 7.213, 22.767], [10.586, 0.845, 23.052], [7.084, 2.282, 24.581], [1.835, 8.68, 24.156], [7.084, 0.847, 23.053], [3.587, 7.53, 24.588], [10.584, 9.974, 24.527], [8.836, 1.964, 22.765], [6.499, 10.037, 18.612], [1.113, 5.542, 17.223], [1.837, 3.428, 24.158], [1.835, 4.684, 22.576], [3.822, 5.48, 17.423], [0.321, 9.278, 15.595], [1.267, 9.285, 13.082], [6.948, 8.182, 20.613], [9.412, 9.051, 20.067], [9.166, 5.366, 13.41], [5.976, 3.414, 14.963], [8.563, 0.628, 11.689], [9.296, 0.947, 15.429], [9.974, 9.501, 11.466], [6.594, 7.008, 17.456], [1.422, 4.453, 13.553], [5.939, 9.365, 16.164], [5.107, 5.067, 19.605], [7.968, 5.255, 15.975], [1.82, 3.242, 15.471], [7.077, 5.614, 21.054]]}, "run_times": ["melt and quench of 2 cells with the learned potential PET-MAD, 64 runs (161 atoms): 4,298 to 8,013 s each on 4 vCPUs (AMD EPYC).", "r²SCAN relaxation, 128 runs (161 atoms): 317 to 2,439 s each on 16 vCPUs (AMD EPYC, Intel Xeon).", "HSE06 single point, 4 runs (161 atoms): 705 to 939 s each on 16 vCPUs (AMD EPYC, Intel Xeon)."]}